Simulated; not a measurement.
{"formula": "Na8Sn4O11", "space_group": "P1", "property": "relaxed structure and formation energy", "method": {"name": "r²SCAN", "program": "dft", "known_error": "On oxides and halides in our tests, it missed measured formation enthalpies by 0.07 eV per atom and volumes by 1% on average. Its competing phases and elements may have used any of our builds. Put on one zero, their energies agreed within 0.13 meV per atom in nine of ten, but about one magnetic run in fifty ended in another state."}, "notes": ["A learned potential took the relaxation's first steps, and DFT finished it. No distortion of lower symmetry was looked for, except any that an order of spins or orbitals brings, so the crystal may be unstable against one.", "The values with spin–orbit coupling rest on a further run, with no atom moved. All the others leave it out.", "The hull is built from a list of measured and predicted phases of these elements, in the same method. Most of those were relaxed by a learned potential and then loosely by DFT, which in a few left the potential's cell as it was.", "A label such as Na1 counts that element's sites, in the structure's order.", "The formation energy is relative to bcc Na, grey Sn and O₂ molecules.", "Our list of phases has no other structure of this formula, so none was compared.", "The gap of an oxide of Zn, Cd, In or tetravalent Sn in r²SCAN is often half the real one."], "caution": "Some of these results are doubtful; see the notes after them.", "values": {"formation_energy_eV_per_atom": -1.801, "energy_above_hull_meV_per_atom": 53, "cohesive_energy_eV_per_atom": 4.1, "band_gap_eV": 1.66, "density_g_per_cm3": 4.78, "volume_Å3_per_atom": 12.61, "magnetic_order": "none", "formation_energy_with_spin_orbit_eV_per_atom": -1.798, "band_gap_with_spin_orbit_eV": 1.67, "dimensions_of_bonding": 3, "is_polar": true, "nearest_neighbours_Å": {"Sn–O": 2.09, "Na–O": 2.28}, "neighbours": {"Na1, Na4 and Na5": "6 O at 2.29 to 2.54 Å [NaO₆ octahedron, uneven bonds, angles 77 to 104°]", "Na2 and Na6": "5 O at 2.28 to 2.53 Å [distorted NaO₅ square pyramid]", "Na3": "5 O at 2.31 to 2.36 Å [NaO₅ square pyramid]", "Na7": "6 O at 2.32 to 2.39 Å [NaO₆ octahedron, angles 82 to 98°]", "Na8": "5 O at 2.32 to 2.50 Å [distorted NaO₅ square pyramid]", "Sn1": "5 O (2 at 2.09, 1 at 2.11 and 2 at 2.13 Å) and 1 Sn at 3.07 Å [SnO₅ square pyramid]", "Sn2 and Sn3": "6 O at 2.09 to 2.12 Å [SnO₆ octahedron, angles 81 to 95°]", "Sn4": "5 O at 2.14 to 2.23 Å and 1 Sn at 3.07 Å", "O1, O2, O3, O4, O5, O6, O7, O8, O9, O10 and O11": "2 Sn at 2.09 to 2.23 Å and 4 Na at 2.28 to 2.54 Å"}, "shortest_distances_of_other_pairs_Å": {"Na–Na": 3.0, "Na–Sn": 3.14}, "lowest_mixture_of_other_formulas": [{"formula": "Na2SnO3", "space_group": "C2/m", "share_of_atoms": 0.913, "formation_energy_eV_per_atom": -1.925, "structure_is_from": "the Materials Project"}, {"formula": "Na4SnO3", "space_group": "Cc", "share_of_atoms": 0.058, "formation_energy_eV_per_atom": -1.538, "structure_is_from": "the Materials Project"}, {"formula": "NaSn", "space_group": "I4_1/acd", "share_of_atoms": 0.029, "formation_energy_eV_per_atom": -0.263, "structure_is_from": "the Materials Project"}], "energy_above_that_mixture_meV_per_atom": 53}, "structure": {"cell": {"a": 5.508, "b": 5.779, "c": 9.652, "alpha": 106.75, "beta": 90.25, "gamma": 99.29}, "sites": [["Na", "1a", 0, 0, 0], ["Na", "1a", 0.0059, 0.0171, 0.3182], ["Na", "1a", 0.2583, 0.496, 0.2487], ["Na", "1a", 0.4916, 0.0051, 0.1729], ["Na", "1a", 0.5106, 0.0012, 0.8315], ["Na", "1a", 0.5272, 0.0142, 0.5033], ["Na", "1a", 0.7488, 0.4992, 0.7521], ["Na", "1a", 0.9852, 0.004, 0.681], ["Sn", "1a", 0.2447, 0.4941, 0.5858], ["Sn", "1a", 0.2524, 0.5033, 0.9191], ["Sn", "1a", 0.7514, 0.5026, 0.0867], ["Sn", "1a", 0.771, 0.514, 0.4242], ["O", "1a", 0.1054, 0.7169, 0.1061], ["O", "1a", 0.1504, 0.7131, 0.7901], ["O", "1a", 0.3464, 0.2894, 0.7159], ["O", "1a", 0.3993, 0.29, 0.0303], ["O", "1a", 0.4123, 0.2953, 0.4007], ["O", "1a", 0.5927, 0.7204, 0.6082], ["O", "1a", 0.604, 0.7136, 0.973], ["O", "1a", 0.6549, 0.7175, 0.2867], ["O", "1a", 0.851, 0.291, 0.2133], ["O", "1a", 0.8999, 0.2908, 0.9013], ["O", "1a", 0.9013, 0.2643, 0.5349]], "relaxed_in": "r²SCAN", "before_relaxation": {"source": "a calculated one from the Open Quantum Materials Database", "space_group": "P1", "cell": {"a": 5.542, "b": 5.795, "c": 9.719, "alpha": 106.78, "beta": 90.28, "gamma": 99.32}, "sites": [["Na", "1a", 0, 0, 0], ["Na", "1a", 0.0064, 0.0165, 0.3184], ["Na", "1a", 0.2575, 0.4959, 0.2487], ["Na", "1a", 0.4918, 0.0039, 0.1727], ["Na", "1a", 0.5104, 0.0013, 0.8312], ["Na", "1a", 0.5265, 0.014, 0.503], ["Na", "1a", 0.7487, 0.4994, 0.7519], ["Na", "1a", 0.9855, 0.0022, 0.6797], ["Sn", "1a", 0.2445, 0.4931, 0.586], ["Sn", "1a", 0.2522, 0.5027, 0.9189], ["Sn", "1a", 0.751, 0.5021, 0.0862], ["Sn", "1a", 0.7703, 0.5141, 0.4236], ["O", "1a", 0.1063, 0.7194, 0.1069], ["O", "1a", 0.1493, 0.7154, 0.7903], ["O", "1a", 0.3471, 0.2856, 0.7154], ["O", "1a", 0.3979, 0.2867, 0.0302], ["O", "1a", 0.4098, 0.2923, 0.3993], ["O", "1a", 0.5918, 0.7232, 0.6083], ["O", "1a", 0.605, 0.7158, 0.9721], ["O", "1a", 0.6534, 0.7202, 0.2864], ["O", "1a", 0.8516, 0.2885, 0.2124], ["O", "1a", 0.8986, 0.2878, 0.8999], ["O", "1a", 0.9008, 0.2617, 0.5347]]}}, "notes_on_the_results": {"notes": ["Through its 5 to 6 O, each Na shares edges with 4 to 8 Na and 2 to 6 Sn, and corners with 2 to 7 Na (Na–O–Na 89 to 174°) and 0 to 6 Sn. Through their 5 O, Sn1 and Sn4 each share edges with 6 Na and 2 Sn, and corners with 8 Na and 1 Sn (Sn–O–Sn 90°). Through their 6 O, Sn2 and Sn3 each share edges with 9 Na and 3 Sn, and corners with 6 Na.", "The relaxed crystal is itself among the listed phases, one from OQMD.", "No moments survive from a start with parallel spins.", "Whether the band gap is direct is left open, since the calculated cell is nearly 2 copies of a smaller one, whose bands it folds together."]}, "run_times": {"relaxation_and_ground_state": ["The learned potential PET-MAD, first guess at the structure, which DFT may not use (23 atoms): 18 s on 4 vCPUs (AMD EPYC).", "r²SCAN single point, 2 runs (23 atoms): 18 s (24 k-points) and 45 s (32 k-points, spin-polarised) on 4 vCPUs (Intel Xeon 6975P-C).", "r²SCAN single point (23 atoms, 144 k-points): 36 s on 16 vCPUs (Intel Xeon).", "r²SCAN relaxation (23 atoms, 32 k-points, 10 steps): 37 s on 16 vCPUs (Intel Xeon).", "r²SCAN single point with band energies, 2 runs (23 atoms, 32 k-points): 19 s (bands at 45 k-points) and 39 s (bands at 155 k-points) on 16 vCPUs (Intel Xeon).", "r²SCAN+SOC single point with band energies (23 atoms, 24 k-points, bands at 11 k-points): 53 s on 16 vCPUs (Intel Xeon).", "Together these used 54 vCPU-minutes."]}}